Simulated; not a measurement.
{"formula": "NpAsSe", "space_group": "P2_1/m", "property": "orbital make-up of the electronic states", "method": {"name": "r²SCAN, with Löwdin's projections of the states", "program": "our DFT code", "known_error": "In our tests on 61 crystals, our DFT code and VASP agreed within 0.05 eV on a centre and 1 point on a share nine times in ten, but another choice of orbitals often changes a share by 10 to 60% of itself, and typically moves a centre by 0.1 eV, or by 0.3 for an early metal's d and 0.7 for a metal's p."}, "notes": ["Our DFT code projects the states on free atoms' orbitals, made orthogonal by Löwdin's method, and our own script averages over energy, so counts and shares are approximate.", "A shell's centre is the mean energy of the middle 80% of its filled states, over all its element's atoms, and its marks are the means around their 10% and 90% points. Its count includes its share of the bonds, so a formally empty shell has one too.", "Energies are from the Fermi level, and states are counted down to −12 eV, or −17 for Np 6d, As 4s, As 4p and Se 4p. A shell may have gaps between its marks, so its centre is a mean and needn't be a level. Weight in a distant band can pull a mark far out, and the centre too.", "In reality the 5f states of Np are much changed by spin–orbit coupling and by correlation, which are left out, so their figures are only a rough guide.", "Densities of states are of both spins, and are converged to about 5%, except beside narrow peaks and in dips. Those at the Fermi level are averaged over about 0.1 eV, so beside a steep edge they take in its tail.", "The rest of the states lies in shells that aren't named, such as most elements' outer s, or in no orbital, as between the atoms. Most metals' empty p shells aren't projected on, so their neighbours' counts and shares take in part of that weight.", "The d shell of Np is wide enough to take in part of the neighbours' states, so its weight in the filled states and at the Fermi level can be too high.", "These states are calculated without spin–orbit coupling, which would split Se 4p.", "The remaining notes are on the crystal's structure and ground state.", "A partly filled 5f shell has several states in r²SCAN, and a calculation can end in one that is up to 0.1 eV per atom above the lowest, with another gap and another ranking of the magnetic orders. In our tests, r²SCAN's volumes for metals with moments on uranium, plutonium or americium ran from 6% too small to 15% too large. An order of the 5f electrons can distort a crystal far more here than it really does: in our tests it strained a cubic one by 3.5%.", "The ground state's moments on neptunium are the spins alone, without the orbital moments that spin–orbit coupling brings. The real moments on neptunium, and their order, may be quite different, and in many such metals they vanish.", "DFT can miss strong correlation in the 5f bands of neptunium, so the real states at the Fermi level may be quite different.", "r²SCAN can give a metal moments that are too large, or that the real one lacks, and can choose the wrong order."], "caution": "The crystal's structure or ground state is in some doubt; see the notes after the results.", "structure": {"cell": {"a": 4.043, "b": 4.006, "c": 8.764, "beta": 90.87}, "sites": [["Np", "2e", 0.2379, 0.25, 0.2767], ["As", "2e", 0.7039, 0.25, 0.0063], ["Se", "2e", 0.2556, 0.25, 0.6294]], "relaxed_in": "r²SCAN", "starting_structure": "a calculated one from the Materials Project"}, "values": {"filled_shells": {"Np 6d": {"electrons_per_atom": 2.1, "centre_eV": null, "lower_mark_eV": null, "upper_mark_eV": -1.4}, "Np 5f": {"electrons_per_atom": 4.2, "centre_eV": -0.8, "lower_mark_eV": -2.1, "upper_mark_eV": -0.5}, "As 4s": {"electrons_per_atom": 1.6, "centre_eV": -10.89, "lower_mark_eV": -13.0, "upper_mark_eV": -6.1}, "As 4p": {"electrons_per_atom": 3.3, "centre_eV": -3.17, "lower_mark_eV": null, "upper_mark_eV": -1.4}, "Se 4p": {"electrons_per_atom": 4.4, "centre_eV": -3.24, "lower_mark_eV": -4.8, "upper_mark_eV": -1.8}}, "states_at_the_fermi_level_per_eV_per_atom": 0.057, "mean_states_per_eV_per_atom_in_ranges_from_the_fermi_level": {"−1.5 to 0 eV": 0.97, "−0.3 to 0 eV": 0.11, "0 to 0.3 eV": 0.069, "0 to 1.5 eV": 0.7}, "shares_at_the_fermi_level_percent": {"Np 5f": 60, "Se 4p": 14, "As 4p": 12, "Np 6d": 10, "As 4s": 2, "the rest": 2}, "states_at_the_fermi_level_per_eV_per_atom_of_its_element": {"Np 6d": 0.018, "Np 5f": 0.1, "As 4s": 0.004, "As 4p": 0.021, "Se 4p": 0.023}}, "ground_state": {"method": "r²SCAN", "program": "our DFT code", "energy_above_hull_meV_per_atom": 0, "magnetic_order": "antiferromagnetic"}, "notes_on_the_results": {"notes": ["Part of Np 6d lies far down, among the s bands, which pull its lower mark down to −12.5 eV, and can pull its centre too, which comes out at −4.26 eV, so neither is given as a value.", "Part of As 4p lies far down, among the s bands, which pull its lower mark down to −6.9 eV, so that isn't given as a value.", "Within 1.5 eV of the Fermi level the density of states, per eV and atom and averaged over about 0.1 eV, is highest (2.91) at −0.80 eV. It stays above half of that from −0.93 to −0.48 eV. Within 1.5 eV of the Fermi level it is lowest (0.040) at +0.05 eV.", "The remaining notes are on the crystal's structure and ground state.", "The crystal's relaxation began in space group P4/nmm with 6 atoms in the primitive cell, and didn't keep that symmetry.", "Against the structure on which the magnetic orders were first compared, the lowest one's relaxation strains the crystal by up to 1.7% and shifts atoms by up to 0.19 Å.", "The ground state's bands, in r²SCAN, touch or overlap only slightly, and that functional can close a real gap."]}, "run_times": {"this_property": ["Our DFT code, r²SCAN single point with density of states (12 atoms, 180 k-points, 1,024-point k-mesh for the density of states, spin-polarised): 5.3 min on 16 vCPUs (AMD EPYC)."]}}